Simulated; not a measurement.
{"formula": "Li3BaReN3", "space_group": "R-3", "property": "relaxed structure and formation energy", "method": {"name": "r²SCAN", "program": "dft", "known_error": "On compounds other than oxides and halides in our tests, it missed measured formation enthalpies by 0.06 eV per atom and volumes by 1.6% on average. Its competing phases and elements may have used any of our builds. Put on one zero, their energies agreed within 0.13 meV per atom in nine of ten, but about one magnetic run in fifty ended in another state."}, "notes": ["The values with spin–orbit coupling rest on a further run, with no atom moved. All the others leave it out.", "The hull is built from a list of measured and predicted phases of these elements, in the same method. Most of those were relaxed by a learned potential and then loosely by DFT, which in a few left the potential's cell as it was.", "In our tests the cohesive energies of 22 transition metals missed by 0.4 eV per atom on average, and a compound carries its elements' errors in proportion.", "The formation energy is relative to bcc Li, bcc Ba, hcp Re and N₂ molecules.", "Our list of phases has no other structure of this formula, so none was compared."], "structure": {"cell": {"a": 5.944, "c": 20.139}, "sites": [["Li", "18f", 0.0255, 0.3943, 0.3675], ["Ba", "6c", 0, 0, 0.1634], ["Re", "6c", 0, 0, 0.4372], ["N", "18f", 0.0049, 0.2955, 0.5971]], "relaxed_in": "r²SCAN", "before_relaxation": {"source": "a guess, made by putting other elements into a structure that a learned potential had relaxed, and scaling its cell", "space_group": "R-3", "cell": {"a": 6.019, "c": 20.431}, "sites": [["Li", "18f", 0.0326, 0.4005, 0.3671], ["Ba", "6c", 0, 0, 0.1583], ["Re", "6c", 0, 0, 0.4258], ["N", "18f", 0.0055, 0.2894, 0.5959]]}}, "values": {"formation_energy_eV_per_atom": -0.771, "energy_above_hull_meV_per_atom": 0, "cohesive_energy_eV_per_atom": 4.36, "band_gap_eV": 0.98, "gap_is_direct": false, "least_direct_gap_eV": 1.13, "density_g_per_cm3": 6.25, "volume_Å3_per_atom": 12.84, "magnetic_order": "none", "formation_energy_with_spin_orbit_eV_per_atom": -0.764, "band_gap_with_spin_orbit_eV": 0.92, "least_direct_gap_with_spin_orbit_eV": 1.05, "dimensions_of_bonding": 3, "is_polar": false, "nearest_neighbours_Å": {"Re–N": 1.87, "Li–N": 2.07, "Ba–N": 2.82}, "neighbours": {"Li": "4 N at 2.07 to 2.25 Å [LiN₄, with angles of 88 to 124°]", "Ba": "6 N (3 at 2.82 and 3 at 2.94 Å) [BaN₆ octahedron, angles 78 to 107°]", "Re": "3 N at 1.87 Å and 1 Re at 2.53 Å [ReN₃, with angles of 107°]", "N": "1 Re at 1.87 Å, 4 Li at 2.07 to 2.25 Å and 2 Ba at 2.82 and 2.94 Å"}, "shortest_distances_of_other_pairs_Å": {"Li–Li": 2.41, "Li–Re": 2.67, "Li–Ba": 3.24, "Ba–Ba": 3.43, "Ba–Re": 3.64}, "lowest_mixture_of_other_formulas": [{"formula": "LiBa2ReN4", "space_group": "P2_1/m", "share_of_atoms": 0.5, "formation_energy_eV_per_atom": -1.005, "structure_is_from": "the Materials Project"}, {"formula": "Li5ReN4", "space_group": "Pmmn", "share_of_atoms": 0.312, "formation_energy_eV_per_atom": -0.795, "structure_is_from": "the Materials Project"}, {"formula": "Li", "share_of_atoms": 0.156}, {"formula": "Re", "share_of_atoms": 0.031}], "energy_above_that_mixture_meV_per_atom": -20}, "notes_on_the_results": {"notes": ["DFT reaches this structure both by itself and after a learned potential has taken the relaxation's first steps. No distortion of lower symmetry was looked for, except any that an order of spins or orbitals brings, so the crystal may be unstable against one.", "Through its 4 N, Li shares edges with 3 Li, 2 Ba and 1 Re, and corners with 6 Li (Li–N–Li 92 to 129°), 4 Ba and 2 Re. Through its 6 N, Ba shares edges with 6 Li and 3 Ba, and corners with 12 Li and 6 Re. Through its 3 N, Re shares edges with 3 Li, and corners with 6 Li and 6 Ba.", "No moments survive from a start with parallel spins.", "The band gap is indirect, from a point near k = (0.28, 0.34, 0.86) to the zone-boundary point k = (0.5, 0, 0.5). The least direct gap lies at the zone-boundary point k = (0.5, 0, 0.5). Here k is in the reciprocal axes of the conventional cell.", "At its size, the gap in r²SCAN is typically 20 to 40% too narrow, by our tests, and can be under half the real one."]}, "run_times": {"relaxation_and_ground_state": ["The learned potential PET-MAD, first guess at the structure, which DFT may not use (16 atoms): 16 s on 4 vCPUs (Intel Xeon).", "r²SCAN single point, 4 runs (16 atoms): from 6 s (32 k-points) to 17 s (196 k-points) on 4 vCPUs (Intel Xeon), summing to 54 s.", "r²SCAN relaxation, 3 runs (16 atoms, 7 steps): from 11 s (100 k-points) to 15 s (81 k-points, spin-polarised) on 16 vCPUs (Intel Xeon), summing to 39 s.", "r²SCAN single point with band energies (16 atoms, 4×4×4 k-mesh, bands at 65 k-points): 10 s on 16 vCPUs (Intel Xeon).", "r²SCAN single point with band energies, 2 runs (16 atoms, 4×4×4 k-mesh): 13 s (bands at 30 k-points) and 20 s (bands at 47 k-points) on 4 vCPUs (Intel Xeon).", "r²SCAN+SOC single point with band energies (16 atoms, 32 k-points, bands at 10 k-points): 10 s on 16 vCPUs (Intel Xeon).", "Together these used 23 vCPU-minutes."]}}